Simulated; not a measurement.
{"formula": "Na5SiAs3", "space_group": "P2_1/c", "property": "spin–orbit splittings at the band edges", "method": {"name": "r²SCAN with spin–orbit coupling", "program": "dft", "known_error": "In our tests on 11 semiconductors with no atom heavier than tellurium, r²SCAN's split-off energies were typically 5% under the measured ones (in Carrier and Wei, arXiv:cond-mat/0403409), while its gaps are usually too narrow, and its spin splittings have had only one test against measurement (Sakano et al., arXiv:1205.3005)."}, "notes": ["The bands, and so the gap, were made self-consistent with spin–orbit coupling, with no atom moved.", "The crystal has an inversion, which with time reversal keeps every level twofold, so no band's spins are split.", "Coordinates of k are in the reciprocal axes of the conventional cell.", "The remaining notes are on the crystal's structure and ground state.", "The gap in r²SCAN is typically 20 to 30% too narrow, by our tests."], "structure": {"cell": {"a": 8.153, "b": 7.475, "c": 15.724, "beta": 121.57}, "sites": [["Na", "4e", 0.0037, 0.1633, 0.081], ["Na", "4e", 0.0717, 0.0054, 0.7571], ["Na", "4e", 0.2639, 0.5161, 0.0875], ["Na", "4e", 0.318, 0.6521, 0.7418], ["Na", "4e", 0.4174, 0.0299, 0.0825], ["Si", "4e", 0.343, 0.1406, 0.4149], ["As", "4e", 0.0778, 0.2392, 0.9197], ["As", "4e", 0.347, 0.6848, 0.934], ["As", "4e", 0.3561, 0.2338, 0.275]], "relaxed_in": "r²SCAN", "starting_structure": "a measured one from the Crystallography Open Database"}, "values": {"r²SCAN_gap_without_the_coupling_eV": 1.4, "r²SCAN_gap_with_the_coupling_eV": 1.39, "valence_top_at": "near k = (0.25, 0, −0.21)", "conduction_bottom_at": "near k = (0.29, 0.39, −0.35)", "valence_spin_splitting_meV": 0, "valence_spin_splitting_coefficient_α_eV_Å": 0, "conduction_spin_splitting_meV": 0, "conduction_spin_splitting_coefficient_α_eV_Å": 0}, "ground_state": {"method": "r²SCAN", "program": "dft", "energy_above_hull_meV_per_atom": 0, "magnetic_order": "none"}, "notes_on_the_results": {"notes": ["Without the coupling, neither edge is a threefold level that lies clear of the other bands, so no split-off energy is given."]}, "run_times": {"this_property": ["r²SCAN+SOC single point with band energies (36 atoms, 18 k-points, with a search for the band edges over many further k-points): 46 s on 16 vCPUs (AMD EPYC)."]}}